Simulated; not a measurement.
{"formula": "Sc5Sn2Bi", "space_group": "I4/mcm", "property": "electric field gradients and quadrupole couplings", "method": {"name": "r²SCAN", "program": "dft", "known_error": "In our tests on 74 crystals, none a known magnet or with a U, 83 quadrupole couplings lay typically 10% from the measured ones, but small ones can be far off, and in four salts with nearly degenerate d orbitals Fe's Mössbauer splittings were mostly 1.6 to 3 times too large."}, "notes": ["The gradients are for atoms at rest. Vzz is the tensor's principal value of largest size. A coupling is the size of eQVzz/h, for the isotope's tabulated quadrupole moment Q (Stone, IAEA, INDC(NDS)-0833, 2021, and for Bi arXiv:2503.19488). A site's number counts its element's sites in the structure's order. The gradients are calculated with harder PAW data than usual, which can change the gradients at elements other than Bi by about a tenth.", "Spin–orbit coupling is left out, which can move the gradients at and beside Sn and Bi. In our tests it moved some heavy elements' by next to nothing, and Bi's in Bi₂Se₃ by over half.", "The gradients are those of the magnetic state, whose order, uneven filling of the orbitals or slight distortion can give a site a gradient or an asymmetry that the structure's symmetry forbids. Where it makes a site's atoms differ, the largest is given. An NQR line leaves out the hyperfine field of that order, which would split it.", "The remaining notes are on the crystal's structure and ground state.", "r²SCAN can give a metal moments that are too large, or that the real one lacks, and can choose the wrong order."], "caution": "Some of these results are doubtful; see the notes after them.", "structure": {"cell": {"a": 7.657, "c": 13.054}, "sites": [["Sc", "4c", 0, 0, 0], ["Sc", "16l", 0.1551, 0.6551, 0.1509], ["Sn", "8h", 0.3546, 0.8546, 0], ["Bi", "4a", 0, 0, 0.25]], "relaxed_in": "r²SCAN", "starting_structure": "a guess, made by putting other elements into a known structure and scaling its cell"}, "values": {"sites": {"Sc1": {"Vzz_1e21_V_per_m2": 5.67, "asymmetry": 0.0, "isotope": "45Sc", "quadrupole_coupling_size_MHz": 30.2, "highest_NQR_line_MHz": 6.46}, "Sc2": {"Vzz_1e21_V_per_m2": 1.83, "asymmetry": 0.7, "isotope": "45Sc", "quadrupole_coupling_size_MHz": 9.74, "highest_NQR_line_MHz": 1.98}, "Sn": {"Vzz_1e21_V_per_m2": 10.6, "asymmetry": 0.58}, "Bi": {"Vzz_1e21_V_per_m2": 1.7, "asymmetry": 0.0, "Vzz_axis": "along c (towards a neighbouring Sc)", "isotope": "209Bi", "quadrupole_coupling_size_MHz": 17.4, "highest_NQR_line_MHz": 2.89}}}, "ground_state": {"method": "r²SCAN", "program": "dft", "energy_above_hull_meV_per_atom": 75, "magnetic_order": "ferromagnetic"}, "notes_on_the_results": {"notes": ["By Löwdin's projections, Bi's p orbital along the axis of Vzz holds 1.35 electrons, and the two across it 1.35 each on average. These counts move charge from anions to cations, so they compare only between sites with like neighbours, and to about 0.03 electron. In our tests an imbalance of under 0.2 electron followed the gradient poorly.", "At Sc1, Sc2 and Sn, a coarser mesh of k-points may change the gradient by up to a quarter, or by 0.04 × 10²¹ V/m² where it is small."]}, "run_times": {"this_property": ["r²SCAN single point with electric field gradients, 2 runs (16 atoms, spin-polarised, 800 eV cutoff): 59 s (245 k-points) and 3.0 min (600 k-points) on 16 vCPUs (Intel Xeon).", "r²SCAN single point (16 atoms, 256 k-points, spin-polarised): 51 s on 16 vCPUs (Intel Xeon).", "Together these used 77 vCPU-minutes."]}}